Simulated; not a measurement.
{"formula": "TaFeNiRh", "space_group": "Pmmm", "property": "optical response and colour of a metal", "method": {"name": "r²SCAN", "program": "dft", "known_error": "In our tests on 21 metals, its reflectance near 633 nm missed the measured one by 4 percentage points in the median, but by 19 to 28 in copper, TiN and AuAl₂, and in an earlier test by 38 in VN."}, "notes": ["The spectrum is that of independent particles, without local fields or spin–orbit coupling. The free electrons' damping isn't calculated, but taken as 0.1 eV. The transitions between bands are smeared by 0.1 eV, and their lifetimes, which would smooth peaks and dips, are left out.", "A reflectance is a flat surface's at normal incidence, and the colour is that of its mirror reflection in daylight. They and ε are means over polarisations. The film is free-standing and has that mean ε, and the sunlight is AM1.5G. The sphere is far smaller than the wavelength, and a value for a range is a mean over photon energy.", "These are the figures of the magnetic order that is given, and can change much with that order. The plasma energy and colour can be far off if the moments are false.", "The lowest plasmon is taken as the first energy at which ε₁ rises through zero with an ε₂ under 2, or under 5 if that zero is sharp. The strongest peak of energy loss can lie far higher. Over 8 eV ε₁ often grazes zero, so the plasmon can be many eV wide, and another zero could have counted. Its energy hasn't been tested against measurement.", "The remaining notes are on the crystal's structure and ground state.", "r²SCAN puts the magnetic metals Cr, Fe and Co too low in energy beside many of their compounds, so one that has been made can seem unstable, most of all where that element is among its competing phases.", "r²SCAN can give a metal moments that are too large, or that the real one lacks, and can choose the wrong order."], "values": {"unscreened_plasma_energy_of_free_electrons_eV": 3.88, "polarisation_of_plasmon_and_onset": "none, as they are those of the mean ε", "lowest_plasmon_eV": 15.89, "interband_onset_eV": null, "reflectance_percent": {"450 nm": 61, "550 nm": 62, "633 nm": 60, "650 nm": 60}, "permittivity_at_633_nm": {"ε1": 18, "ε2": 39}, "interband_ε2": {"0.5 eV": 32, "0.75 eV": 29, "1 eV": 24, "1.25 eV": 26, "1.5 eV": 32, "2 eV": 40, "3 eV": 29, "5 eV": 9.4}, "colour_CIELAB": {"L*": 83, "a*": -1, "b*": 1, "C*": 1}, "sunlight_absorbed_by_an_opaque_piece_percent": 41, "daylight_through_a_10_nm_film_percent": 10, "width_of_hyperbolic_range_eV": 0.0, "absorption_of_a_small_sphere_in_water_um2_per_um3": {"400 to 700 nm": 7.4, "700 to 1350 nm": 2.7}, "mean_interband_ε2_from_800_to_2500_nm": 28}, "structure": {"cell": {"a": 3.746, "b": 3.745, "c": 3.761}, "sites": [["Ta", "1a", 0, 0, 0], ["Fe", "1f", 0.5, 0.5, 0], ["Ni", "1g", 0, 0.5, 0.5], ["Rh", "1d", 0.5, 0, 0.5]], "relaxed_in": "r²SCAN", "starting_structure": "a calculated one from the Alexandria database"}, "ground_state": {"method": "r²SCAN", "program": "dft", "energy_above_hull_meV_per_atom": 42, "magnetic_order": "ferromagnetic"}, "notes_on_the_results": {"notes": ["The mean ε₁ first rises through zero at 0.61 eV, but with an ε₂ of 39 that is too damped to count as a plasmon. The lowest zero that is sharp, or has little loss, is the plasmon at 15.89 eV.", "Up to 8 eV, the mean ε₂ of the transitions between bands has a local peak of 42 at 2.1 eV. It is already over 1 at 0.3 eV, the lowest energy that is looked at, so no onset is given. A clear window, in which it stays under 1 just above the plasmon, is looked for only where the plasmon lies under 5 eV.", "At 633 nm, depending on the polarisation, it reflects 60% along a, 61% along b and 59% along c, a contrast of 3 points by the unrounded values.", "The absorption of a small sphere of it in water has no strong, clear peak between 0.5 and 5 eV, but rises to 52 μm² per μm³ by 5 eV. The sphere's plasmon needs ε₁ near −3.5 and a small ε₂.", "From 2.14 eV to 2.69 eV, ε₁ is negative for one polarisation and positive for another, and that is the widest of several such stretches. But to count as hyperbolic it has to be larger in size than ε₂ in both, and no such range is 0.05 eV wide. Within that stretch it comes nearest at 2.48 eV, where ε is 2.3 + 39i along a, −3.6 + 28i along b and 5.2 + 36i along c."]}, "run_times": {"this_property": ["r²SCAN single point with independent-particle optics (4 atoms, 4,056 k-points, 2,028-point k-mesh for the optics, 71 bands, k·p interpolation between the k-points, spin-polarised): 56 s on 16 vCPUs (AMD EPYC)."]}}